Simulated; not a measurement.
{"material": "amorphous SiO₂/largely crystalline HfO₂ with an oxide layer of 75% Sc and 25% Y", "family": "dipole layers between amorphous silica and largely crystalline hafnia", "design": {"dopant": "Y", "codopant": "Sc", "share": 75}, "added_cations_1e14_per_cm2": {"Sc": 5.44, "Y": 1.81}, "method": "Learned potentials made this structure. NEP89 quenched the two films, and PET-MAD relaxed them, and then, with every mass set to 25 u, melted the middle of the stack at 5000 K, held it at 3200 K for 4.5 ps, cooled it to 1400 K in 9 ps and then to 100 K, and relaxed it. r²SCAN at 500 eV (PAW, Γ point, dipole correction) then relaxed it for up to 12 steps, towards 0.12 eV/Å. Atoms tagged 0 stayed where the potentials put them, and those tagged 2 moved as one body. The undoped stacks' and crystalline oxides' values were calculated beforehand in the DFT code, with the same PAW files. A threshold shift is the vacuum step of a blank, which is the same stack with a layer of HfO₂, less this stack's.", "check_against_measurements": "This method missed its check: for six elements, differences between mean shifts were 0.32 V off, where 0.25 was allowed and predicting no change gives 0.44. That supports a large change's direction, and not its size. The other quantities are unchecked. Measured with Sc alone, in other stacks: −0.05 V for a whole film of its oxide, with fixed charge taken out (Adachi et al., ECS Transactions 11(4), 157, 2007). Measured with Y alone, in other stacks: −0.14 V for 0.1 nm of its oxide, and −0.22 V for 0.7 nm (Zheng et al., IEEE Transactions on Electron Devices, 2022).", "limits": "There is no silicon channel, gate metal or fixed charge, and the layer was put at the interface by hand. The potentials have no explicit long-range electrostatics. PET-MAD's energies favour large dipoles more than r²SCAN's do, so it probably exaggerates differences between layers. The slab's free faces can set its gap. The melt's height is fixed by an assumed volume for each oxide, which the added thickness mostly repeats.", "note": "This is one small glass. Its step scatters from glass to glass by 0.6 to 1.2 V, depending on the layer, so only the mean of many is a prediction. A state's shares are as the DFT code divides it among the atoms, and another division would give other shares.", "zero_of_the_shifts": "The blank only adds HfO₂ to HfO₂, which should shift nothing, yet its vacuum step lies 0.26 ± 0.05 V from that of the stack with no layer, for an unknown cause. So the zero of these shifts is unsure by about that much, and those from the blank were mostly more negative than the measured ones. This layer's mean shift is negative from the blank and positive from the stack with no layer, so the calculation doesn't show which way it moves a threshold.", "threshold_shift_of_all_cells_V": {"mean": -0.136, "standard_error": 0.066, "cells": 128, "mean_from_the_stack_with_no_layer": 0.129}, "r2SCAN": {"vacuum_step_hafnia_less_silica_eV": -1.342, "slab_gap_eV": 4.262, "highest_filled_state_shares": {"O": 0.95, "Si": 0.0, "Hf": 0.04, "Sc": 0.01, "Y": 0.0}, "lowest_empty_state_shares": {"O": 0.37, "Si": 0.01, "Hf": 0.2, "Sc": 0.37, "Y": 0.05}, "threshold_shift_V": 0.053, "largest_force_left_eV_per_angstrom": 0.117, "dopants": {"Sc": {"effective_coordination_number": 5.15, "oxygen_bond_angstrom": 2.099, "share_of_its_oxygens_on_Si": 0.46, "share_of_its_oxygens_on_Hf": 0.54}, "Y": {"effective_coordination_number": 4.36, "oxygen_bond_angstrom": 2.175, "share_of_its_oxygens_on_Si": 0.57, "share_of_its_oxygens_on_Hf": 0.14}}, "Si_O_Si_bridges": 42, "oxygens_on_one_Si": 13, "O_O_bonds": 0}, "structure_from_the_learned_potentials": {"cell_angstrom": [10.5, 10.5, 29.0], "elements": "O O O Si O Si Si Si Si O O O Si O O Si O O Si O Si O O Si O Si O Si O Si O O O O O Si O O Si O Si O O O O O O Si O O O O O O O Si O Si Si Si Si O Si O O O O O Si O O O O Hf O Hf Hf O O O O O O O O O Hf Hf O O O Hf O Hf O O O O Hf O Hf O O O Hf O Hf Hf O O O O Hf Hf Hf O Hf Hf O Hf O O O Hf Hf Hf O O O Hf O Hf O O O O O O O O Hf O O O O O O O O O Sc Sc O Sc O Sc Y Sc Sc Y O O O O", "tags": "10100111100101111100001100001000111111010101001000010001111010110101010022122122122221112121112222212211211121221221111211112212122111212111122211111111111111111111", "positions_angstrom": [[2.338, 5.075, 10.59], [8.64, 5.703, 7.648], [2.078, 9.746, 9.251], [5.654, 4.928, 6.838], [6.681, 10.021, 8.947], [5.992, 0.969, 9.254], [9.375, 6.242, 15.869], [1.584, 6.173, 11.532], [1.431, 4.696, 9.284], [6.353, 4.644, 8.284], [8.553, 8.902, 7.529], [1.715, 2.012, 12.643], [1.719, 0.686, 8.628], [8.162, 0.552, 12.478], [10.468, 5.752, 11.543], [9.171, 10.087, 11.644], [6.301, 9.12, 11.509], [9.836, 2.554, 11.502], [2.967, 1.622, 6.059], [2.766, 3.223, 5.748], [8.082, 9.222, 9.027], [2.188, 3.916, 8.117], [7.785, 7.811, 9.796], [0.721, 1.616, 11.464], [8.873, 7.211, 5.5], [7.969, 4.474, 8.494], [9.904, 9.843, 5.488], [2.728, 4.519, 6.702], [1.74, 4.456, 15.485], [0.227, 0.651, 6.029], [0.451, 7.987, 6.87], [4.494, 1.259, 5.566], [8.756, 4.41, 12.494], [9.062, 10.077, 10.016], [8.298, 4.446, 10.089], [2.681, 8.295, 9.548], [1.361, 1.54, 9.968], [7.134, 6.603, 12.147], [8.563, 2.838, 6.106], [4.729, 0.468, 10.201], [8.208, 5.837, 6.077], [6.79, 1.996, 10.159], [2.876, 1.287, 7.654], [4.823, 0.635, 14.944], [8.455, 3.114, 7.72], [5.592, 3.574, 5.972], [2.035, 6.064, 13.085], [9.53, 8.482, 6.316], [0.432, 0.506, 7.645], [6.58, 5.996, 6.029], [1.726, 0.815, 5.367], [1.791, 7.591, 10.759], [4.114, 5.325, 6.963], [0.811, 6.047, 8.656], [7.326, 1.817, 5.691], [7.378, 7.946, 11.362], [4.17, 9.89, 12.573], [1.718, 5.91, 14.692], [4.806, 9.624, 11.122], [1.43, 6.865, 7.404], [4.064, 9.833, 14.206], [1.761, 5.754, 6.253], [9.678, 4.241, 11.052], [0.17, 3.898, 9.779], [8.563, 4.352, 5.421], [6.86, 2.591, 14.154], [5.712, 1.647, 7.805], [4.138, 8.43, 10.238], [5.797, 2.002, 6.234], [8.8, 8.534, 12.131], [2.737, 7.598, 8.034], [9.898, 2.016, 5.725], [8.177, 3.022, 21.819], [9.65, 10.02, 23.204], [4.289, 8.312, 19.714], [9.652, 3.021, 23.204], [1.813, 8.27, 22.101], [6.919, 8.041, 19.918], [0.446, 4.769, 23.572], [2.926, 6.52, 21.816], [9.494, 1.223, 19.854], [5.647, 6.522, 21.622], [8.505, 1.272, 23.632], [3.254, 4.771, 23.63], [8.175, 6.524, 21.82], [1.523, 3.171, 18.01], [5.293, 3.13, 19.372], [2.862, 8.32, 18.267], [0.446, 8.271, 23.575], [9.313, 4.696, 16.381], [5.646, 10.021, 21.623], [5.194, 10.19, 19.624], [4.294, 4.88, 19.002], [0.46, 6.47, 19.49], [0.4, 3.02, 21.616], [5.694, 1.27, 23.579], [2.928, 3.021, 21.816], [8.506, 8.273, 23.633], [4.4, 3.02, 23.206], [1.522, 1.313, 19.838], [7.063, 1.272, 22.108], [3.253, 1.272, 23.629], [4.152, 1.416, 19.597], [4.19, 2.755, 17.401], [7.065, 4.772, 22.106], [9.185, 10.093, 17.917], [5.549, 6.546, 19.412], [0.14, 10.008, 19.471], [0.397, 10.02, 21.617], [6.751, 4.758, 19.927], [0.398, 6.521, 21.617], [8.506, 4.773, 23.632], [8.086, 8.332, 18.195], [7.061, 8.272, 22.109], [1.815, 4.769, 22.101], [1.585, 9.954, 18.022], [3.409, 5.147, 17.022], [2.668, 1.363, 17.967], [9.547, 4.92, 19.413], [4.397, 10.02, 23.207], [1.911, 6.502, 18.05], [6.747, 3.116, 17.906], [1.442, 4.751, 20.088], [8.097, 4.614, 18.136], [1.814, 1.271, 22.1], [9.651, 6.521, 23.204], [1.637, 8.26, 19.961], [5.695, 4.77, 23.576], [9.533, 7.112, 17.213], [4.398, 6.519, 23.206], [5.649, 3.02, 21.622], [8.019, 1.224, 18.406], [5.112, 4.857, 15.938], [4.92, 8.616, 14.944], [3.253, 8.271, 23.628], [4.504, 7.015, 17.52], [0.445, 1.272, 23.572], [6.704, 1.399, 19.969], [7.078, 8.503, 16.362], [9.651, 8.162, 19.568], [0.234, 3.031, 19.553], [2.925, 10.021, 21.817], [8.174, 10.022, 21.82], [5.693, 8.271, 23.582], [0.173, 0.105, 11.984], [7.009, 6.338, 17.851], [10.086, 1.703, 14.958], [8.048, 6.457, 14.934], [6.995, 1.118, 16.448], [1.925, 1.626, 16.097], [5.696, 9.972, 16.442], [0.385, 3.065, 16.291], [2.844, 6.621, 15.572], [5.898, 6.931, 15.855], [9.358, 2.761, 17.898], [5.66, 2.717, 15.845], [8.16, 0.96, 14.661], [8.842, 6.273, 13.054], [1.425, 0.942, 14.311], [7.474, 2.668, 12.0], [6.68, 10.002, 18.349], [4.087, 10.069, 17.744], [0.096, 6.412, 14.74], [2.491, 9.818, 14.504]]}, "structure_after_r2SCAN": {"cell_angstrom": [10.5, 10.5, 29.0], "elements": "O O O Si O Si Si Si Si O O O Si O O Si O O Si O Si O O Si O Si O Si O Si O O O O O Si O O Si O Si O O O O O O Si O O O O O O O Si O Si Si Si Si O Si O O O O O Si O O O O Hf O Hf Hf O O O O O O O O O Hf Hf O O O Hf O Hf O O O O Hf O Hf O O O Hf O Hf Hf O O O O Hf Hf Hf O Hf Hf O Hf O O O Hf Hf Hf O O O Hf O Hf O O O O O O O O Hf O O O O O O O O O Sc Sc O Sc O Sc Y Sc Sc Y O O O O", "tags": "10100111100101111100001100001000111111010101001000010001111010110101010022122122122221112121112222212211211121221221111211112212122111212111122211111111111111111111", "positions_angstrom": [[2.343, 5.069, 10.562], [8.64, 5.703, 7.648], [2.088, 9.757, 9.26], [5.654, 4.928, 6.838], [6.681, 10.021, 8.947], [6.003, 0.976, 9.244], [9.353, 6.223, 15.735], [1.59, 6.189, 11.47], [1.424, 4.689, 9.269], [6.353, 4.644, 8.284], [8.553, 8.902, 7.529], [1.734, 2.008, 12.606], [1.719, 0.686, 8.628], [8.138, 0.572, 12.374], [10.478, 5.764, 11.488], [9.172, 10.103, 11.597], [6.254, 9.144, 11.546], [9.853, 2.57, 11.49], [2.967, 1.622, 6.059], [2.766, 3.223, 5.748], [8.082, 9.222, 9.027], [2.188, 3.916, 8.117], [7.756, 7.828, 9.806], [0.724, 1.634, 11.438], [8.873, 7.211, 5.5], [7.969, 4.474, 8.494], [9.904, 9.843, 5.488], [2.728, 4.519, 6.702], [1.699, 4.473, 15.333], [0.227, 0.651, 6.029], [0.451, 7.987, 6.87], [4.494, 1.259, 5.566], [8.777, 4.426, 12.48], [9.101, 10.067, 9.976], [8.297, 4.452, 10.087], [2.702, 8.306, 9.52], [1.358, 1.554, 9.949], [7.101, 6.625, 12.129], [8.563, 2.838, 6.106], [4.73, 0.485, 10.176], [8.208, 5.837, 6.077], [6.815, 2.01, 10.118], [2.876, 1.287, 7.654], [4.688, 0.561, 14.772], [8.455, 3.114, 7.72], [5.592, 3.574, 5.972], [2.059, 6.097, 13.007], [9.53, 8.482, 6.316], [0.432, 0.506, 7.645], [6.58, 5.996, 6.029], [1.726, 0.815, 5.367], [1.816, 7.61, 10.728], [4.114, 5.325, 6.963], [0.811, 6.047, 8.656], [7.326, 1.817, 5.691], [7.332, 7.978, 11.363], [3.988, 9.831, 12.439], [1.683, 5.944, 14.587], [4.776, 9.622, 11.06], [1.43, 6.865, 7.404], [3.937, 9.743, 14.068], [1.761, 5.754, 6.253], [9.686, 4.244, 11.032], [0.159, 3.895, 9.751], [8.563, 4.352, 5.421], [6.81, 2.525, 14.047], [5.712, 1.647, 7.805], [4.188, 8.418, 10.14], [5.797, 2.002, 6.234], [8.774, 8.564, 12.112], [2.737, 7.598, 8.034], [9.898, 2.016, 5.725], [8.024, 2.976, 21.566], [9.498, 9.975, 22.951], [4.147, 8.258, 19.472], [9.5, 2.975, 22.951], [1.66, 8.225, 21.848], [6.781, 7.988, 19.685], [0.294, 4.723, 23.318], [2.774, 6.475, 21.563], [9.353, 1.171, 19.626], [5.495, 6.477, 21.369], [8.353, 1.226, 23.379], [3.101, 4.725, 23.377], [8.022, 6.478, 21.567], [1.379, 3.096, 17.786], [5.16, 3.074, 19.139], [2.747, 8.257, 17.997], [0.293, 8.226, 23.321], [9.284, 4.674, 16.196], [5.494, 9.975, 21.37], [5.047, 10.131, 19.385], [4.175, 4.842, 18.8], [0.324, 6.429, 19.231], [0.247, 2.974, 21.363], [5.542, 1.224, 23.326], [2.776, 2.975, 21.562], [8.353, 8.227, 23.38], [4.248, 2.974, 22.953], [1.382, 1.252, 19.598], [6.911, 1.226, 21.855], [3.1, 1.226, 23.376], [4.012, 1.369, 19.362], [4.049, 2.752, 17.19], [6.912, 4.726, 21.853], [9.069, 10.048, 17.667], [5.437, 6.501, 19.172], [0.025, 9.964, 19.22], [0.244, 9.974, 21.364], [6.632, 4.703, 19.671], [0.245, 6.476, 21.364], [8.354, 4.728, 23.378], [7.981, 8.29, 17.999], [6.909, 8.226, 21.856], [1.663, 4.723, 21.848], [1.468, 9.904, 17.758], [3.342, 5.09, 16.84], [2.542, 1.304, 17.752], [9.405, 4.867, 19.18], [4.244, 9.974, 22.954], [1.834, 6.426, 17.856], [6.605, 3.069, 17.657], [1.293, 4.704, 19.832], [7.97, 4.545, 17.902], [1.662, 1.225, 21.847], [9.498, 6.476, 22.95], [1.498, 8.224, 19.688], [5.542, 4.724, 23.323], [9.52, 7.067, 17.094], [4.245, 6.474, 22.953], [5.497, 2.974, 21.369], [7.894, 1.164, 18.19], [5.056, 4.816, 15.744], [4.845, 8.54, 14.754], [3.1, 8.225, 23.375], [4.457, 6.972, 17.315], [0.293, 1.226, 23.318], [6.552, 1.365, 19.72], [7.027, 8.485, 16.14], [9.509, 8.147, 19.384], [0.087, 2.994, 19.31], [2.772, 9.975, 21.564], [8.022, 9.976, 21.567], [5.541, 8.225, 23.328], [0.169, 0.118, 11.974], [6.94, 6.302, 17.606], [9.991, 1.626, 14.794], [8.033, 6.46, 14.813], [6.851, 1.05, 16.27], [1.848, 1.612, 15.868], [5.592, 9.901, 16.243], [0.3, 3.031, 16.054], [2.784, 6.668, 15.478], [5.857, 6.871, 15.663], [9.208, 2.716, 17.661], [5.553, 2.666, 15.665], [8.085, 0.841, 14.552], [8.853, 6.306, 12.96], [1.323, 0.821, 14.162], [7.459, 2.707, 11.951], [6.566, 9.931, 18.152], [3.971, 10.028, 17.521], [0.069, 6.448, 14.614], [2.374, 9.684, 14.418]]}, "run_times": ["melt and quench of 2 cells with the learned potential PET-MAD, 64 runs (164 atoms): 3,015 to 5,520 s each on 4 vCPUs (AMD EPYC, Intel Xeon).", "r²SCAN relaxation, 128 runs (164 atoms): 101 to 997 s each on 16 vCPUs (AMD EPYC, Intel Xeon).", "HSE06 single point, 4 runs (164 atoms): 421 to 898 s each on 16 vCPUs (AMD EPYC, Intel Xeon)."]}